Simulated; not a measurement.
{"series": "On α-cristobalite SiO₂(101) with 4.9 F per nm², a compound of Al hands one CH₃ to one Si atom, and leaves with one of the surface's halogen atoms", "what_changes": "the ligands that stay", "about": "These values are gathered from the members' own records, and the series may have further members that aren't given here. A pair of members is compared in the methods that have both. The methods disagree on it if two put it in opposite orders, each by more than any stated margin, and it's otherwise too close to tell if one is within that margin. Signs are counted likewise. A percentage is null where the mean size is within the margin. Agreement between methods doesn't show that they're right.", "quantities": [{"quantity": "the barrier from the lowest earlier minimum on the surface to the saddle, in eV", "methods_and_checks": ["A model of a step in thermal atomic layer etching. Materials and reagents are varied systematically, so this pair needn't be a known or workable etch. A star marks what is bound to the surface. Each gas is the one written molecule, though some would condense or form dimers, as those of Al and Ga do strongly. Plane-wave PAW DFT on slabs in the DFT code, with no zero-point terms. A learned potential proposed the structures, r²SCAN+rVV10 converged them, and any other method is a single point on those. This sort missed our check against the temperatures at which chlorosilanes begin to exchange Cl for F on fluoride powders, which tests only an order. Over 14 cases, the path's highest point over the free reagent in r²SCAN+rVV10 put 16 of 22 like pairs (73%) in the measured order, where the mark was 75% and chance gives 50%. No other reagent or sort of surface was tested. Si(CH₃)₄, which doesn't react, lay above SiCl₄ on 5 of the 5 fluorides that have both values, where the mark was 5 of 6. No single step's measured barrier was found. RPBE has no dispersion term, so can put a state that dispersion binds, as it does a large adsorbed molecule, far too high. The methods' agreement is therefore also counted without it. A value “on a cluster” is a hybrid's on the slab, corrected to the named method on a cluster that is cut from it, and so isn't independent of that hybrid's. A search with twice the effort and another seed led DFT to a highest saddle or a product over 0.1 eV lower in 8 of 28 repeated cases (by up to 1.19 eV), and to another sort of outcome in 3. On bare oxides alone, it found a lower one in 4 of 7. "], "members": [{"member": "Al(CH₃)₃", "note": "F* + Al(CH₃)₃ → CH₃* + AlF(CH₃)₂. Al goes to a terminal F of the same Si atom. The Al–F bond is already made at the path's start, and its forming may have a barrier.", "r²SCAN+rVV10": 0.59, "CCSD(T) on a cluster": 0.72, "HSE06-D3(BJ)": 0.62, "rev-vdW-DF2": 0.59, "RPBE": 0.79, "ωB97M-V": 0.63}, {"member": "AlCl(CH₃)₂", "note": "F* + AlCl(CH₃)₂ → CH₃* + AlFCl(CH₃). Al goes to a terminal F of the same Si atom. The Al–F bond is already made at the path's start, and its forming may have a barrier.", "r²SCAN+rVV10": 0.84, "CCSD(T) on a cluster": 0.98, "HSE06-D3(BJ)": 0.87, "rev-vdW-DF2": 0.82, "RPBE": 0.97, "ωB97M-V": 0.9}, {"member": "AlF(CH₃)₂", "note": "F* + AlF(CH₃)₂ → CH₃* + AlF₂(CH₃). Al goes to a terminal F of the same Si atom. The Al–F bond is already made at the path's start, and its forming may have a barrier.", "r²SCAN+rVV10": 0.85, "CCSD(T) on a cluster": 0.97, "HSE06-D3(BJ)": 0.86, "rev-vdW-DF2": 0.82, "RPBE": 0.99, "ωB97M-V": 0.89}], "agreement": {"margin": 0.03, "all methods but CCSD(T) on a cluster and RPBE": {"on_each_member's_sign": {"agree": 3, "disagree": 0}, "on_each_pair's_order": {"agree": 2, "disagree": 0, "too_close_to_tell": 1}}, "all methods": {"on_each_member's_sign": {"agree": 3, "disagree": 0}, "on_each_pair's_order": {"agree": 2, "disagree": 0, "too_close_to_tell": 1}}, "HSE06-D3(BJ) against r²SCAN+rVV10": {"on_each_member's_sign": {"agree": 3, "disagree": 0}, "on_each_pair's_order": {"agree": 2, "disagree": 0, "too_close_to_tell": 1}, "mean_difference": 0.0233, "mean_absolute_difference_as_percent_of_the_mean_size": 3.1, "mean_absolute_difference_in_changes_between_members_as_percent_of_their_mean_size": 7.7}, "rev-vdW-DF2 against r²SCAN+rVV10": {"on_each_member's_sign": {"agree": 3, "disagree": 0}, "on_each_pair's_order": {"agree": 2, "disagree": 0, "too_close_to_tell": 1}, "mean_difference": -0.0167, "mean_absolute_difference_as_percent_of_the_mean_size": 2.2, "mean_absolute_difference_in_changes_between_members_as_percent_of_their_mean_size": 11.5}, "ωB97M-V against r²SCAN+rVV10": {"on_each_member's_sign": {"agree": 3, "disagree": 0}, "on_each_pair's_order": {"agree": 2, "disagree": 0, "too_close_to_tell": 1}, "mean_difference": 0.0467, "mean_absolute_difference_as_percent_of_the_mean_size": 6.1, "mean_absolute_difference_in_changes_between_members_as_percent_of_their_mean_size": 7.7}, "CCSD(T) on a cluster against r²SCAN+rVV10": {"on_each_member's_sign": {"agree": 3, "disagree": 0}, "on_each_pair's_order": {"agree": 2, "disagree": 0, "too_close_to_tell": 1}, "mean_difference": 0.13, "mean_absolute_difference_as_percent_of_the_mean_size": 17.1, "mean_absolute_difference_in_changes_between_members_as_percent_of_their_mean_size": 7.7}, "RPBE against r²SCAN+rVV10": {"on_each_member's_sign": {"agree": 3, "disagree": 0}, "on_each_pair's_order": {"agree": 2, "disagree": 0, "too_close_to_tell": 1}, "mean_difference": 0.157, "mean_absolute_difference_as_percent_of_the_mean_size": 20.6, "mean_absolute_difference_in_changes_between_members_as_percent_of_their_mean_size": 26.9}}}, {"quantity": "the largest rise on the whole way from the reactants to the products, any desorption included, in eV", "methods_and_checks": ["A model of a step in thermal atomic layer etching. Materials and reagents are varied systematically, so this pair needn't be a known or workable etch. A star marks what is bound to the surface. Each gas is the one written molecule, though some would condense or form dimers, as those of Al and Ga do strongly. Plane-wave PAW DFT on slabs in the DFT code, with no zero-point terms. A learned potential proposed the structures, r²SCAN+rVV10 converged them, and any other method is a single point on those. This sort missed our check against the temperatures at which chlorosilanes begin to exchange Cl for F on fluoride powders, which tests only an order. Over 14 cases, the path's highest point over the free reagent in r²SCAN+rVV10 put 16 of 22 like pairs (73%) in the measured order, where the mark was 75% and chance gives 50%. No other reagent or sort of surface was tested. Si(CH₃)₄, which doesn't react, lay above SiCl₄ on 5 of the 5 fluorides that have both values, where the mark was 5 of 6. No single step's measured barrier was found. RPBE has no dispersion term, so can put a state that dispersion binds, as it does a large adsorbed molecule, far too high. The methods' agreement is therefore also counted without it. A value “on a cluster” is a hybrid's on the slab, corrected to the named method on a cluster that is cut from it, and so isn't independent of that hybrid's. A search with twice the effort and another seed led DFT to a highest saddle or a product over 0.1 eV lower in 8 of 28 repeated cases (by up to 1.19 eV), and to another sort of outcome in 3. On bare oxides alone, it found a lower one in 4 of 7. "], "members": [{"member": "Al(CH₃)₃", "note": "F* + Al(CH₃)₃ → CH₃* + AlF(CH₃)₂. Al goes to a terminal F of the same Si atom. The Al–F bond is already made at the path's start, and its forming may have a barrier.", "r²SCAN+rVV10": 0.69, "CCSD(T) on a cluster": 0.72, "HSE06-D3(BJ)": 0.64, "rev-vdW-DF2": 0.59, "RPBE": 0.96, "ωB97M-V": 0.66}, {"member": "AlCl(CH₃)₂", "note": "F* + AlCl(CH₃)₂ → CH₃* + AlFCl(CH₃). Al goes to a terminal F of the same Si atom. The Al–F bond is already made at the path's start, and its forming may have a barrier.", "r²SCAN+rVV10": 0.84, "CCSD(T) on a cluster": 0.98, "HSE06-D3(BJ)": 0.87, "rev-vdW-DF2": 0.82, "RPBE": 1.13, "ωB97M-V": 0.9}, {"member": "AlF(CH₃)₂", "note": "F* + AlF(CH₃)₂ → CH₃* + AlF₂(CH₃). Al goes to a terminal F of the same Si atom. The Al–F bond is already made at the path's start, and its forming may have a barrier.", "r²SCAN+rVV10": 0.85, "CCSD(T) on a cluster": 0.97, "HSE06-D3(BJ)": 0.86, "rev-vdW-DF2": 0.82, "RPBE": 1.03, "ωB97M-V": 0.89}], "agreement": {"margin": 0.03, "all methods but CCSD(T) on a cluster and RPBE": {"on_each_member's_sign": {"agree": 3, "disagree": 0}, "on_each_pair's_order": {"agree": 2, "disagree": 0, "too_close_to_tell": 1}}, "all methods": {"on_each_member's_sign": {"agree": 3, "disagree": 0}, "on_each_pair's_order": {"agree": 2, "disagree": 0, "too_close_to_tell": 1}}, "HSE06-D3(BJ) against r²SCAN+rVV10": {"on_each_member's_sign": {"agree": 3, "disagree": 0}, "on_each_pair's_order": {"agree": 2, "disagree": 0, "too_close_to_tell": 1}, "mean_difference": -0.00333, "mean_absolute_difference_as_percent_of_the_mean_size": 3.8, "mean_absolute_difference_in_changes_between_members_as_percent_of_their_mean_size": 50.0}, "rev-vdW-DF2 against r²SCAN+rVV10": {"on_each_member's_sign": {"agree": 3, "disagree": 0}, "on_each_pair's_order": {"agree": 2, "disagree": 0, "too_close_to_tell": 1}, "mean_difference": -0.05, "mean_absolute_difference_as_percent_of_the_mean_size": 6.3, "mean_absolute_difference_in_changes_between_members_as_percent_of_their_mean_size": 50.0}, "ωB97M-V against r²SCAN+rVV10": {"on_each_member's_sign": {"agree": 3, "disagree": 0}, "on_each_pair's_order": {"agree": 2, "disagree": 0, "too_close_to_tell": 1}, "mean_difference": 0.0233, "mean_absolute_difference_as_percent_of_the_mean_size": 5.5, "mean_absolute_difference_in_changes_between_members_as_percent_of_their_mean_size": 56.2}, "CCSD(T) on a cluster against r²SCAN+rVV10": {"on_each_member's_sign": {"agree": 3, "disagree": 0}, "on_each_pair's_order": {"agree": 2, "disagree": 0, "too_close_to_tell": 1}, "mean_difference": 0.0967, "mean_absolute_difference_as_percent_of_the_mean_size": 12.2, "mean_absolute_difference_in_changes_between_members_as_percent_of_their_mean_size": 68.7}, "RPBE against r²SCAN+rVV10": {"on_each_member's_sign": {"agree": 3, "disagree": 0}, "on_each_pair's_order": {"agree": 2, "disagree": 0, "too_close_to_tell": 1}, "mean_difference": 0.247, "mean_absolute_difference_as_percent_of_the_mean_size": 31.1, "mean_absolute_difference_in_changes_between_members_as_percent_of_their_mean_size": 68.7}}}, {"quantity": "the saddle's energy from the gas, in eV", "methods_and_checks": ["A model of a step in thermal atomic layer etching. Materials and reagents are varied systematically, so this pair needn't be a known or workable etch. A star marks what is bound to the surface. Each gas is the one written molecule, though some would condense or form dimers, as those of Al and Ga do strongly. Plane-wave PAW DFT on slabs in the DFT code, with no zero-point terms. A learned potential proposed the structures, r²SCAN+rVV10 converged them, and any other method is a single point on those. This sort missed our check against the temperatures at which chlorosilanes begin to exchange Cl for F on fluoride powders, which tests only an order. Over 14 cases, the path's highest point over the free reagent in r²SCAN+rVV10 put 16 of 22 like pairs (73%) in the measured order, where the mark was 75% and chance gives 50%. No other reagent or sort of surface was tested. Si(CH₃)₄, which doesn't react, lay above SiCl₄ on 5 of the 5 fluorides that have both values, where the mark was 5 of 6. No single step's measured barrier was found. RPBE has no dispersion term, so can put a state that dispersion binds, as it does a large adsorbed molecule, far too high. The methods' agreement is therefore also counted without it. A value “on a cluster” is a hybrid's on the slab, corrected to the named method on a cluster that is cut from it, and so isn't independent of that hybrid's. A search with twice the effort and another seed led DFT to a highest saddle or a product over 0.1 eV lower in 8 of 28 repeated cases (by up to 1.19 eV), and to another sort of outcome in 3. On bare oxides alone, it found a lower one in 4 of 7. "], "members": [{"member": "Al(CH₃)₃", "note": "F* + Al(CH₃)₃ → CH₃* + AlF(CH₃)₂. Al goes to a terminal F of the same Si atom. The Al–F bond is already made at the path's start, and its forming may have a barrier.", "r²SCAN+rVV10": 0.11, "CCSD(T) on a cluster": 0.26, "HSE06-D3(BJ)": 0.13, "rev-vdW-DF2": 0.22, "RPBE": 0.96, "ωB97M-V": 0.15}, {"member": "AlCl(CH₃)₂", "note": "F* + AlCl(CH₃)₂ → CH₃* + AlFCl(CH₃). Al goes to a terminal F of the same Si atom. The Al–F bond is already made at the path's start, and its forming may have a barrier.", "r²SCAN+rVV10": 0.25, "CCSD(T) on a cluster": 0.42, "HSE06-D3(BJ)": 0.27, "rev-vdW-DF2": 0.37, "RPBE": 1.13, "ωB97M-V": 0.3}, {"member": "AlF(CH₃)₂", "note": "F* + AlF(CH₃)₂ → CH₃* + AlF₂(CH₃). Al goes to a terminal F of the same Si atom. The Al–F bond is already made at the path's start, and its forming may have a barrier.", "r²SCAN+rVV10": 0.23, "CCSD(T) on a cluster": 0.4, "HSE06-D3(BJ)": 0.28, "rev-vdW-DF2": 0.37, "RPBE": 1.03, "ωB97M-V": 0.3}], "agreement": {"margin": 0.03, "all methods but CCSD(T) on a cluster and RPBE": {"on_each_member's_sign": {"agree": 3, "disagree": 0}, "on_each_pair's_order": {"agree": 2, "disagree": 0, "too_close_to_tell": 1}}, "all methods": {"on_each_member's_sign": {"agree": 3, "disagree": 0}, "on_each_pair's_order": {"agree": 2, "disagree": 0, "too_close_to_tell": 1}}, "HSE06-D3(BJ) against r²SCAN+rVV10": {"on_each_member's_sign": {"agree": 3, "disagree": 0}, "on_each_pair's_order": {"agree": 2, "disagree": 0, "too_close_to_tell": 1}, "mean_difference": 0.03, "mean_absolute_difference_as_percent_of_the_mean_size": 15.3, "mean_absolute_difference_in_changes_between_members_as_percent_of_their_mean_size": 21.4}, "rev-vdW-DF2 against r²SCAN+rVV10": {"on_each_member's_sign": {"agree": 3, "disagree": 0}, "on_each_pair's_order": {"agree": 2, "disagree": 0, "too_close_to_tell": 1}, "mean_difference": 0.123, "mean_absolute_difference_as_percent_of_the_mean_size": 62.7, "mean_absolute_difference_in_changes_between_members_as_percent_of_their_mean_size": 21.4}, "ωB97M-V against r²SCAN+rVV10": {"on_each_member's_sign": {"agree": 3, "disagree": 0}, "on_each_pair's_order": {"agree": 2, "disagree": 0, "too_close_to_tell": 1}, "mean_difference": 0.0533, "mean_absolute_difference_as_percent_of_the_mean_size": 27.1, "mean_absolute_difference_in_changes_between_members_as_percent_of_their_mean_size": 21.4}, "CCSD(T) on a cluster against r²SCAN+rVV10": {"on_each_member's_sign": {"agree": 3, "disagree": 0}, "on_each_pair's_order": {"agree": 2, "disagree": 0, "too_close_to_tell": 1}, "mean_difference": 0.163, "mean_absolute_difference_as_percent_of_the_mean_size": 83.1, "mean_absolute_difference_in_changes_between_members_as_percent_of_their_mean_size": 14.3}, "RPBE against r²SCAN+rVV10": {"on_each_member's_sign": {"agree": 3, "disagree": 0}, "on_each_pair's_order": {"agree": 2, "disagree": 0, "too_close_to_tell": 1}, "mean_difference": 0.843, "mean_absolute_difference_as_percent_of_the_mean_size": 428.8, "mean_absolute_difference_in_changes_between_members_as_percent_of_their_mean_size": 57.1}}}, {"quantity": "the adsorption energy, in eV", "methods_and_checks": ["A model of a step in thermal atomic layer etching. Materials and reagents are varied systematically, so this pair needn't be a known or workable etch. A star marks what is bound to the surface. Each gas is the one written molecule, though some would condense or form dimers, as those of Al and Ga do strongly. Plane-wave PAW DFT on slabs in the DFT code, with no zero-point terms. A learned potential proposed the structures, r²SCAN+rVV10 converged them, and any other method is a single point on those. This sort missed our check against the temperatures at which chlorosilanes begin to exchange Cl for F on fluoride powders, which tests only an order. Over 14 cases, the path's highest point over the free reagent in r²SCAN+rVV10 put 16 of 22 like pairs (73%) in the measured order, where the mark was 75% and chance gives 50%. No other reagent or sort of surface was tested. Si(CH₃)₄, which doesn't react, lay above SiCl₄ on 5 of the 5 fluorides that have both values, where the mark was 5 of 6. No single step's measured barrier was found. RPBE has no dispersion term, so can put a state that dispersion binds, as it does a large adsorbed molecule, far too high. The methods' agreement is therefore also counted without it. A value “on a cluster” is a hybrid's on the slab, corrected to the named method on a cluster that is cut from it, and so isn't independent of that hybrid's. A search with twice the effort and another seed led DFT to a highest saddle or a product over 0.1 eV lower in 8 of 28 repeated cases (by up to 1.19 eV), and to another sort of outcome in 3. On bare oxides alone, it found a lower one in 4 of 7. "], "members": [{"member": "Al(CH₃)₃", "note": "F* + Al(CH₃)₃ → CH₃* + AlF(CH₃)₂. The gas is bound as an adduct, by its Al to the surface's F.", "r²SCAN+rVV10": -0.49, "CCSD(T) on a cluster": -0.46, "HSE06-D3(BJ)": -0.49, "rev-vdW-DF2": -0.38, "RPBE": 0.17, "ωB97M-V": -0.49}, {"member": "AlCl(CH₃)₂", "note": "F* + AlCl(CH₃)₂ → CH₃* + AlFCl(CH₃). The gas is bound as an adduct, by its Al to the surface's F.", "r²SCAN+rVV10": -0.59, "CCSD(T) on a cluster": -0.56, "HSE06-D3(BJ)": -0.59, "rev-vdW-DF2": -0.45, "RPBE": 0.16, "ωB97M-V": -0.6}, {"member": "AlF(CH₃)₂", "note": "F* + AlF(CH₃)₂ → CH₃* + AlF₂(CH₃). The gas is bound as an adduct, by its Al to the surface's F.", "r²SCAN+rVV10": -0.62, "CCSD(T) on a cluster": -0.57, "HSE06-D3(BJ)": -0.58, "rev-vdW-DF2": -0.46, "RPBE": 0.04, "ωB97M-V": -0.59}], "agreement": {"margin": 0.03, "all methods but CCSD(T) on a cluster and RPBE": {"on_each_member's_sign": {"agree": 3, "disagree": 0}, "on_each_pair's_order": {"agree": 2, "disagree": 0, "too_close_to_tell": 1}}, "all methods": {"on_each_member's_sign": {"agree": 0, "disagree": 3}, "on_each_pair's_order": {"agree": 1, "disagree": 0, "too_close_to_tell": 2}}, "HSE06-D3(BJ) against r²SCAN+rVV10": {"on_each_member's_sign": {"agree": 3, "disagree": 0}, "on_each_pair's_order": {"agree": 2, "disagree": 0, "too_close_to_tell": 1}, "mean_difference": 0.0133, "mean_absolute_difference_as_percent_of_the_mean_size": 2.4, "mean_absolute_difference_in_changes_between_members_as_percent_of_their_mean_size": 30.8}, "rev-vdW-DF2 against r²SCAN+rVV10": {"on_each_member's_sign": {"agree": 3, "disagree": 0}, "on_each_pair's_order": {"agree": 2, "disagree": 0, "too_close_to_tell": 1}, "mean_difference": 0.137, "mean_absolute_difference_as_percent_of_the_mean_size": 24.1, "mean_absolute_difference_in_changes_between_members_as_percent_of_their_mean_size": 38.5}, "ωB97M-V against r²SCAN+rVV10": {"on_each_member's_sign": {"agree": 3, "disagree": 0}, "on_each_pair's_order": {"agree": 2, "disagree": 0, "too_close_to_tell": 1}, "mean_difference": 0.00667, "mean_absolute_difference_as_percent_of_the_mean_size": 2.4, "mean_absolute_difference_in_changes_between_members_as_percent_of_their_mean_size": 30.8}, "CCSD(T) on a cluster against r²SCAN+rVV10": {"on_each_member's_sign": {"agree": 3, "disagree": 0}, "on_each_pair's_order": {"agree": 2, "disagree": 0, "too_close_to_tell": 1}, "mean_difference": 0.0367, "mean_absolute_difference_as_percent_of_the_mean_size": 6.5, "mean_absolute_difference_in_changes_between_members_as_percent_of_their_mean_size": 15.4}, "RPBE against r²SCAN+rVV10": {"on_each_member's_sign": {"agree": 0, "disagree": 3}, "on_each_pair's_order": {"agree": 1, "disagree": 0, "too_close_to_tell": 2}, "mean_difference": 0.69, "mean_absolute_difference_as_percent_of_the_mean_size": 121.8, "mean_absolute_difference_in_changes_between_members_as_percent_of_their_mean_size": 69.2}}}, {"quantity": "the reaction energy, in eV", "methods_and_checks": ["A model of a step in thermal atomic layer etching. Materials and reagents are varied systematically, so this pair needn't be a known or workable etch. A star marks what is bound to the surface. Each gas is the one written molecule, though some would condense or form dimers, as those of Al and Ga do strongly. Plane-wave PAW DFT on slabs in the DFT code, with no zero-point terms. A learned potential proposed the structures, r²SCAN+rVV10 converged them, and any other method is a single point on those. This sort missed our check against the temperatures at which chlorosilanes begin to exchange Cl for F on fluoride powders, which tests only an order. Over 14 cases, the path's highest point over the free reagent in r²SCAN+rVV10 put 16 of 22 like pairs (73%) in the measured order, where the mark was 75% and chance gives 50%. No other reagent or sort of surface was tested. Si(CH₃)₄, which doesn't react, lay above SiCl₄ on 5 of the 5 fluorides that have both values, where the mark was 5 of 6. No single step's measured barrier was found. RPBE has no dispersion term, so can put a state that dispersion binds, as it does a large adsorbed molecule, far too high. The methods' agreement is therefore also counted without it. A value “on a cluster” is a hybrid's on the slab, corrected to the named method on a cluster that is cut from it, and so isn't independent of that hybrid's. A search with twice the effort and another seed led DFT to a highest saddle or a product over 0.1 eV lower in 8 of 28 repeated cases (by up to 1.19 eV), and to another sort of outcome in 3. On bare oxides alone, it found a lower one in 4 of 7. "], "members": [{"member": "Al(CH₃)₃", "note": "F* + Al(CH₃)₃ → CH₃* + AlF(CH₃)₂.", "r²SCAN+rVV10": -0.74, "CCSD(T) on a cluster": -0.74, "HSE06-D3(BJ)": -0.77, "rev-vdW-DF2": -0.82, "RPBE": -0.71, "ωB97M-V": -0.77}, {"member": "AlCl(CH₃)₂", "note": "F* + AlCl(CH₃)₂ → CH₃* + AlFCl(CH₃).", "r²SCAN+rVV10": -0.58, "CCSD(T) on a cluster": -0.6, "HSE06-D3(BJ)": -0.61, "rev-vdW-DF2": -0.65, "RPBE": -0.55, "ωB97M-V": -0.61}, {"member": "AlF(CH₃)₂", "note": "F* + AlF(CH₃)₂ → CH₃* + AlF₂(CH₃).", "r²SCAN+rVV10": -0.6, "CCSD(T) on a cluster": -0.63, "HSE06-D3(BJ)": -0.64, "rev-vdW-DF2": -0.67, "RPBE": -0.56, "ωB97M-V": -0.63}], "agreement": {"margin": 0.03, "all methods but CCSD(T) on a cluster and RPBE": {"on_each_member's_sign": {"agree": 3, "disagree": 0}, "on_each_pair's_order": {"agree": 2, "disagree": 0, "too_close_to_tell": 1}}, "all methods": {"on_each_member's_sign": {"agree": 3, "disagree": 0}, "on_each_pair's_order": {"agree": 2, "disagree": 0, "too_close_to_tell": 1}}, "HSE06-D3(BJ) against r²SCAN+rVV10": {"on_each_member's_sign": {"agree": 3, "disagree": 0}, "on_each_pair's_order": {"agree": 2, "disagree": 0, "too_close_to_tell": 1}, "mean_difference": -0.0333, "mean_absolute_difference_as_percent_of_the_mean_size": 5.2, "mean_absolute_difference_in_changes_between_members_as_percent_of_their_mean_size": 6.3}, "rev-vdW-DF2 against r²SCAN+rVV10": {"on_each_member's_sign": {"agree": 3, "disagree": 0}, "on_each_pair's_order": {"agree": 2, "disagree": 0, "too_close_to_tell": 1}, "mean_difference": -0.0733, "mean_absolute_difference_as_percent_of_the_mean_size": 11.5, "mean_absolute_difference_in_changes_between_members_as_percent_of_their_mean_size": 6.2}, "ωB97M-V against r²SCAN+rVV10": {"on_each_member's_sign": {"agree": 3, "disagree": 0}, "on_each_pair's_order": {"agree": 2, "disagree": 0, "too_close_to_tell": 1}, "mean_difference": -0.03, "mean_absolute_difference_as_percent_of_the_mean_size": 4.7, "mean_absolute_difference_in_changes_between_members_as_percent_of_their_mean_size": 0.0}, "CCSD(T) on a cluster against r²SCAN+rVV10": {"on_each_member's_sign": {"agree": 3, "disagree": 0}, "on_each_pair's_order": {"agree": 2, "disagree": 0, "too_close_to_tell": 1}, "mean_difference": -0.0167, "mean_absolute_difference_as_percent_of_the_mean_size": 2.6, "mean_absolute_difference_in_changes_between_members_as_percent_of_their_mean_size": 18.8}, "RPBE against r²SCAN+rVV10": {"on_each_member's_sign": {"agree": 3, "disagree": 0}, "on_each_pair's_order": {"agree": 2, "disagree": 0, "too_close_to_tell": 1}, "mean_difference": 0.0333, "mean_absolute_difference_as_percent_of_the_mean_size": 5.2, "mean_absolute_difference_in_changes_between_members_as_percent_of_their_mean_size": 6.3}}}]}